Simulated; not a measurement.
{"formula": "NpI3Cl", "space_group": "Cmcm", "property": "band gap", "method": {"name": "HSE06, without phonons or spin–orbit coupling", "program": "dft", "known_error": "We have no test on such magnets, and in our tests on four magnetic dioxides of actinides HSE06 missed the measured gap by 0.3 eV on average."}, "notes": ["Whether the gap is direct is judged in the zone of the magnetic cell, which is twice as large as the crystal's primitive cell and folds its bands.", "Spin–orbit coupling, which is left out, splits a partly filled f shell, and may change this gap markedly.", "The remaining notes are on the crystal's structure and ground state.", "A partly filled 5f shell has several states in r²SCAN, and a calculation can end in one that is up to 0.1 eV per atom above the lowest, with another gap and another ranking of the magnetic orders.", "The ground state's moments on neptunium are the spins alone, without the orbital moments that spin–orbit coupling brings. The real moments on neptunium, and their order, may be quite different, or they may vanish.", "r²SCAN puts the filled 5f levels of neptunium too high and the empty ones too low, so the real gap may be much wider than r²SCAN's, as it was by 1.5 to 2 eV in our tests of three dioxides.", "r²SCAN+rVV10 can choose the wrong magnetic order, or give one to a crystal that really has none."], "caution": "The crystal's structure or ground state is in some doubt; see the notes after the results.", "values": {"band_gap_eV": 1.94, "gap_type": "indirect", "least_direct_gap_eV": 2.14, "band_gap_with_spin_orbit_eV": null}, "structure": {"cell": {"a": 4.399, "b": 17.022, "c": 11.018}, "sites": [["Np", "4c", 0, 0.1238, 0.25], ["I", "4c", 0, 0.9535, 0.25], ["I", "8f", 0, 0.3759, 0.5555], ["Cl", "4c", 0, 0.2698, 0.25]], "relaxed_in": "r²SCAN+rVV10", "starting_structure": "a calculated one from the Alexandria database"}, "ground_state": {"method": "r²SCAN+rVV10", "program": "dft", "energy_above_hull_meV_per_atom": 83, "band_gap_eV": 1.06, "band_gap_with_spin_orbit_eV": 0.86, "magnetic_order": "antiferromagnetic", "kind_of_order_is_decided_in_this_method": false}, "notes_on_the_results": {"notes": ["HSE06 with spin–orbit coupling isn't set up here for magnets. The change that the coupling makes in r²SCAN+rVV10 would leave a gap of 1.74 eV, but what it does to this partly filled shell there needn't hold in HSE06.", "The remaining notes are on the crystal's structure and ground state.", "The ground state's band edges weren't searched for again with spin–orbit coupling, so its gap with that may be too wide.", "Its orders lie further apart than couplings of spins could put them, mostly by their fillings of the 5f orbitals, so the order is in doubt."]}, "run_times": {"this_property": ["HSE06 single point with band energies, 2 runs (20 atoms, 12 k-points, bands at 5 k-points, spin-polarised): 26 to 35 min each on 32 vCPUs (Intel Xeon).", "PBEsol+U single point, 2 runs (20 atoms, 5 k-points, spin-polarised): 41 to 64 s each on 4 vCPUs (Intel Xeon).", "PBEsol+U single point (20 atoms, 5 k-points, spin-polarised): 3.0 min on 16 vCPUs (Intel Xeon).", "PBEsol+U search for the lowest filling of the orbitals (20 atoms, 5 k-points, spin-polarised, light settings): 14 min on 4 vCPUs (Intel Xeon).", "Together these used 34 vCPU-hours."]}}